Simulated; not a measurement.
{"formula": "V2O3", "space_group": "R-3c", "property": "the elastic constants, and the bulk, shear and Young's moduli", "method": {"name": "small strains, starting from the crystal as relaxed in vdW-DF2", "program": "VASP 6.6.1", "run_in": "vdW-DF2", "as_run": ["VASP strained the relaxed crystal, in vdW-DF2."], "in_general": "The cell is strained slightly along each independent direction, its atoms are relaxed, and the elastic constants are read from the stresses, in the ground state's own method and magnetic order. The moduli are Hill's means for a dense polycrystal at 0 K. They say how a perfect crystal gives at first, and nothing of when it yields or breaks. Our DFT code, VASP or ABINIT gives the forces and stresses, and our own scripts fit the constants to them. Outside our DFT code they also relax the atoms, and they correct VASP's stress for its cutoff.", "caveats": ["The ground state's runs didn't search the filling of the open d or f shell, so a state of lower energy, perhaps with a gap, may have been missed."]}, "notes": ["VASP strained the relaxed crystal, in vdW-DF2."], "structure": {"cell": {"a": 5.027, "c": 14.406}, "sites": [["V", "12c", 0, 0, 0.1544], ["O", "18e", 0.3168, 0, 0.25]], "relaxed_in": "vdW-DF2", "starting_structure": "a measured one from the Crystallography Open Database"}, "values": {"bulk_modulus_in_GPa": 190, "shear_modulus_in_GPa": 89, "Young's_modulus_in_GPa": 230}, "notes_on_the_results": {"notes": ["Elastic constants in GPa (atoms relaxed under strains of about 2%, x along a and y in the plane of a and b, averaged over magnetic domains): C₁₁ = 285, C₁₂ = 124, C₁₃ = 146, C₃₃ = 308, C₄₄ = 109, C₁₄ = −11.9.", "A polycrystal, by Hill's mean: bulk modulus 190 GPa, shear modulus 88.7 GPa, Young's modulus 230 GPa, Poisson's ratio 0.30."]}, "run_times": {"this_calculation": ["The learned potential PET-OMat, finite-difference Hessian to precondition DFT's relaxation, 9 runs (20 atoms): 11 to 12 s each on 4 vCPUs (AMD EPYC), summing to 1.7 min.", "VASP, vdW-DF2 relaxation in a fixed cell for the elastic constants, 9 runs (20 atoms, 770 k-points, spin-polarised): from 70 min (2 steps) to 7.0 h (6 steps) on 32 vCPUs (AMD EPYC), summing to 30 h.", "Together these used 960 vCPU-hours."]}}